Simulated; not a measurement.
{"property": "adsorption energy", "adsorbate": "NF3", "adsorbate_name": "nitrogen trifluoride", "adsorbate_formula": "F3N", "surface": "bare rutile TiO₂(110)", "series": ["Adsorption of fluorinating gases on bare rutile TiO₂(110), changing the gas", "Adsorption of the compounds MF3 on bare rutile TiO₂(110), changing the central atom M", "Adsorption of NF3 on rutile TiO₂(110), changing how the surface is ended"], "definition": "The energy of the slab with one adsorbate, less those of the relaxed clean slab and the free adsorbate, so that a negative one means binding. It has no zero-point, thermal or spin–orbit term.", "method": "Plane-wave PAW DFT, with a dipole correction and Gaussian smearing of 0.01 eV, extrapolated to none. r²SCAN+rVV10 relaxed the slabs at a cutoff of 570 eV with a shifted 2×2 mesh. rev-vdW-DF2, RPBE-D3, HSE06-D3 and ωB97M-V are self-consistent single points on those structures, at 510 eV (570 for ωB97M-V). D3 is the dftd3 library's, with zero damping for RPBE and Becke–Johnson damping for HSE06. The free adsorbate is in a box, at Γ. The DFT code's cutoffs are the middle of a smooth edge, and its single points have its search for lower electronic states. The slab's runs have no spin, and that with the adsorbate was tested for a magnetic state.", "slab": "The slab was cut from the bulk crystal, with 3 trilayers, of which the lowest is held. Its back has split water, which stands in for the crystal below. Its cell has 78 O, 12 H and 36 Ti, and one adsorbate on one side, which is 0.87 per nm².", "search": "The learned potential PET-MAD with D3 and another learned potential proposed poses from 208 starts and 48 further moves. DFT took a few steps in 10 trials, and went on to relax 4. The search was for the whole molecule, and didn't look for its reactions, whose products may lie much lower. Starts were put in contact, so a barrier may lie between the gas and a structure here.", "known_errors": "Against 25 measured energies of small molecules on bare MgO, TiO₂ and ZnO, r²SCAN+rVV10 passed our check. It missed them by 0.12 eV on average (20% of their mean), always binding too strongly, and changes between like cases by 0.08 eV (23%). The other methods' errors in the energies were 9% in rev-vdW-DF2, 17% in RPBE-D3, 24% in HSE06-D3 and 19% in ωB97M-V. None of those adsorbates had F, so this case counts as unchecked. In 76 adsorptions of molecules on silicon and, less often, its oxide and nitride, mostly weak ones, the mean differences from our values corrected to CCSD(T) were 8% (0.05 eV) for r²SCAN+rVV10, 10% for rev-vdW-DF2, 12% for ωB97M-V, 15% for RPBE-D3 and 17% for HSE06-D3. In 70 random cases, two searches that were at least as thorough as this one differed by over 0.05 eV in five (by up to 1.2 eV, or about 50%), and in a sixth only one of them found a minimum with the molecule whole. So a lower structure is missed in a few per cent or more. In 25 cases, 1.3 to 2 times the area moved the energy by 0.02 eV on average (1%), and 0.19 at most. In 27 cases on nine crystalline faces, a slab half as thick again moved it by 0.01 eV on average (1%) and 0.08 at most, but on rutile TiO₂(110) the thickness moved it by up to 0.3 eV (12%).", "notes": ["Binding on this face swings with the number of layers. On the bare slab, split water is bound about 0.1 eV (8%) more strongly than the mean for six and seven layers, and NH₃ within 2% of it. The slab's highest filled level lies in its lower half, about 0.3 eV inside the upper half's gap."], "adsorption_energy_eV": {"r²SCAN+rVV10": -0.5, "rev-vdW-DF2": -0.33, "RPBE-D3": -0.19, "HSE06-D3": -0.4, "ωB97M-V": -0.5}, "agreement": "The 5 functionals agree on the sign. They span 0.31 eV, or 62% of r²SCAN+rVV10's value.", "in_r²SCAN+rVV10": {"geometry": {"about": "A bond here is a distance within 0.4 Å of the sum of two covalent radii, or 0.3 Å with H.", "binding": "Its N is bonded to 1 Ti of the surface.", "bonds_to_the_surface": {"adsorbate N (which had bonds to 3 F) to surface Ti (which had bonds to 5 O)": {"ang": [2.55], "bond_index_ICOBI": [0.14]}}, "height_of_its_lowest_N_over_the_outermost_O_ang": 1.15, "its_most_changed_bonds_free_and_adsorbed_ang": {"F–N": [[1.381, 1.363], [1.381, 1.368], [1.381, 1.369]]}, "angles_free_and_adsorbed_deg": {"at its bonded N": [[101.6, 101.6, 101.6], [102.8, 102.9, 103.0]]}, "largest_move_in_the_slab_but_for_H_ang": {"O": 0.06}, "shortest_distance_to_its_periodic_images_ang": 9.06}, "parts_of_the_energy_eV": {"straining_the_slab": 0.03, "straining_the_adsorbate": 0.02, "joining_the_two_in_those_shapes": -0.55}, "rVV10's_term_within_the_whole_eV": -0.23, "bader_charges_e": {"net_on_the_adsorbate's_atoms": 0.01, "at_its_closest_bonds_before_and_after": {"adsorbate N (which had bonds to 3 F)": [0.88, 0.82], "surface Ti (which had bonds to 5 O)": [2.33, 2.33]}}, "dipole_of_the_free_adsorbate_debye": 0.22, "shift_of_the_vacuum_level_on_adsorption_eV": -0.22, "vibrations": {"about": "Harmonic and unscaled. The slab is fixed but for atoms bonded to the adsorbate (unless 6.5 or more times as heavy as their partner), so some modes are partly the slab's. The zero-point change is with all of it fixed. The adsorbed list has only modes with over 12% of their kinetic energy on the adsorbate. Modes against the surface are rough, and those under 100 cm⁻¹ aren't listed.", "free_per_cm": [1048, 856, 853, 647, 484, 484], "adsorbed_per_cm": [1078, 895, 892, 667, 504, 498, 157, 131], "change_of_zero_point_energy_on_adsorption_eV": 0.04}, "other_relaxed_structures": [{"binding": "1 of its F is bonded to 1 Ti of the surface.", "closest_bonds": ["adsorbate F (which had bonds to 1 N) to surface Ti (which had bonds to 5 O), 2.40 Å"], "energy_from_the_same_zero_eV": -0.44}, {"binding": "Its F is near enough to the surface's Ti for a long or partial bond.", "closest_bonds": ["adsorbate F (which had bonds to 1 N) to surface Ti (which had bonds to 5 O), 2.65 Å"], "energy_from_the_same_zero_eV": -0.43}], "structure": {"about": "In Å, from the slab's nearest atom, with z along the outward normal.", "cell_ang": [[10.972, 0.0, 0.0], [3.312, 10.46, 0.0], [0.0, 0.0, 27.0]], "adsorbate": ["N 0.08 -0.12 2.54", "F -0.39 -1.27 3.10", "F 1.33 0.00 3.10", "F -0.63 0.85 3.19"], "nearest_atoms_of_the_slab": ["Ti 0.00 0.00 0.00", "O -1.93 2.63 1.39", "O -0.48 -1.87 0.23", "O 1.92 -0.11 0.23", "O -1.92 0.11 0.31", "O 0.47 1.86 0.31", "O 1.89 -2.58 1.39", "O -0.47 -4.34 1.40", "O 4.28 -0.86 1.40", "Ti 0.72 -3.49 0.33", "Ti 3.11 -1.74 0.33", "Ti 2.38 1.75 -0.04", "Ti -2.39 -1.74 -0.05", "Ti -3.11 1.75 0.33", "Ti -0.73 3.49 0.33"]}}, "orbital_levels_from_the_vacuum_eV": {"about": "A thin slab's edges differ from a thick crystal's, and may be those of either face. An empty level within 1.2 eV of the vacuum is left out.", "r²SCAN+rVV10": {"clean_slab_over_the_whole_zone": {"highest_filled": -7.53, "lowest_empty": -5.3}, "free_adsorbate": {"highest_filled": -9.03}, "clean_slab_on_the_mesh": {"highest_filled": -7.59, "lowest_empty": -5.22}, "with_the_adsorbate_on_the_mesh": {"highest_filled": -7.38, "lowest_empty": -4.99, "shares_of_those_on_the_adsorbate": [0.0, 0.0]}}, "HSE06": {"clean_slab_over_the_whole_zone": {"highest_filled": -8.26, "lowest_empty": -4.88}, "free_adsorbate": {"highest_filled": -10.1}, "clean_slab_on_the_mesh": {"highest_filled": -8.33, "lowest_empty": -4.82}, "with_the_adsorbate_on_the_mesh": {"highest_filled": -8.12, "lowest_empty": -4.61, "shares_of_those_on_the_adsorbate": [0.0, 0.0]}}}, "runs_below": "They are those on the slab with its adsorbate, and any that ran out of memory. The references' had like inputs, and are left out with their warnings. The first steps were stopped after six on purpose, which the DFT code can call a failure.", "run_times": ["relaxations with a learned potential, and not DFT (130 atoms): 29 s on one shared H100.", "search for poses with the learned potential PET-MAD-S 1.6.0 and D3 (130 atoms): 888 s on 16 vCPUs (Intel Xeon).", "r²SCAN+rVV10 first steps from several poses in the DFT code, 3 runs (130 atoms): 635 to 1,646 s each on 8 vCPUs (Intel Xeon).", "r²SCAN+rVV10 relaxation (130 atoms): 162 s on 8 vCPUs (Intel Xeon).", "r²SCAN+rVV10 forces at displaced structures, for vibrations, in the DFT code (130 atoms): 3,975 s on 8 vCPUs (Intel Xeon).", "r²SCAN+rVV10 single point, 4 runs (130 atoms): 205 to 539 s each on 16 vCPUs (AMD EPYC, Intel Xeon).", "rev-vdW-DF2 and RPBE single points (130 atoms): 100 s on 8 vCPUs (AMD EPYC).", "run in the DFT code that needed more memory, 2 runs: 3,554 to 5,531 s each on 8 vCPUs (Intel Xeon).", "HSE06 single point (130 atoms): 841 s on 16 vCPUs (AMD EPYC).", "ωB97M-V single point (130 atoms): 2,933 s on 16 vCPUs (AMD EPYC)."]}